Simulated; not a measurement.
{"fragment": "Ru(CH2CHCH2)2(cod)", "formula": "RuC14H22", "covered_by": "NH*, 12 in the cell, or 7.5 a nm²", "abbreviations": {"cod": "1,5-cyclooctadiene, C8H12"}, "face": "Ru(0001)", "about": "Part of a network of reactions for the thermal atomic layer deposition of Ru on itself. The slab was cut from the crystal at rev-vdW-DF2's lattice (a = 2.711, c = 4.276 Å), and is 6.4 Å thick, with its lowest 50% of atoms held. In rev-vdW-DF2's tests of this slab with Cl, CO and an adatom, a finer k-mesh than the energies' moved an energy of adsorption by up to 0.01 eV (0.5%), a wider cell (where the site was the same) by 0.01 eV (0.6%), and more held layers by 0.07 eV (3.3%), where the percentages are of those energies' mean size.", "method": "Plane-wave PAW DFT in our DFT code. rev-vdW-DF2 made the structures and vibrations, from starts that learned potentials proposed, and r²SCAN+rVV10, optB88-vdW and RPBE are single points on those structures. optB88-vdW is close kin to rev-vdW-DF2, so their agreement shows little. RPBE has no dispersion, so it binds large fragments too weakly, to the slab and to each other. A star marks what is adsorbed. Energies are electronic, with no zero-point energy unless they say so. PET-MAD ran with D3 dispersion. The slab is Ru100, with its lowest 50 atoms held, in a cell of 1.59 nm² by 27.5 Å, with a dipole correction. Its k-mesh is 2×2 shifted for structures and 3×3 shifted for energies, which are extrapolated from a Gaussian smearing of 0.2 eV. Each energy had a search for lower electronic states. rev-vdW-DF2's also tested for a magnet, and the other methods have spin only where it found one. In a bond or a structure the slab's atoms are marked (s) and the layer's (l), and z is from the slab's highest atom under the layer alone. Atoms count as bonded within 1.22 times the sum of their covalent radii plus 0.1 Å, and hollows of different stacking aren't told apart. Wavenumbers are with the slab held still, so by the reduced mass the stretch of a bond to one of its atoms is too low, by up to about half where that atom is much the lighter. The layer is held still too, so the stretch of a heavy atom's bond to one of its light atoms can be several times too low. The layer's copies are spectators, and whatever the equation names is added to them. Every structure has that same count, which stay whole on the slab but are arranged anew, and its energy is taken against the layer alone, as its own search arranged it, which needn't be the lowest way. What is added can squeeze the spectators into the rest of a small cell, which can cost more than on a wide face at this coverage. Only a metal atom that is added, bare or in a complex, may bond to spectators, and not if one of its ligands is their like. Any other bond to one counts as another species, and so as another step. Whether such a layer would form, or last at a process's temperature, isn't tested here.", "the_layer_alone_in_rev-vdW-DF2": {"copies_by_their_bonds": {"N to 3 Ru": 12}}, "known_errors": ["Against 9 binding energies of H, O and small molecules on Ru, Rh and Ir, derived from measurements, the mean absolute error was 0.33 eV (29% of the mean size) in rev-vdW-DF2, 0.49 (43%) in r²SCAN+rVV10, 0.33 (29%) in optB88-vdW and 0.29 (25%) in RPBE. In rev-vdW-DF2, all of them were too strong. RPBE's error is mostly that of NH₃ and two alkanes, which it binds too weakly or not at all. In rev-vdW-DF2, 7 differences between them of over 0.2 eV (0.61 on average) were 25% off, and 100% had the right sign. So rev-vdW-DF2 missed our pass mark (0.2 eV and 25%, with differences under 50% off and 85% right in sign). Trends between faces are barely tested. No measured case had a halogen, a precursor or a large ligand, or was on Mo or a compound.", "In all 26 whole reactions that were checked against tabulated enthalpies (of metal halides, carbonyls and RuO₄), all four methods put the way from the gaseous precursor to the film too far uphill, by a mean 1.6 to 1.9 eV a molecule (47% to 57% of the mean size). Their spread doesn't show this error, and how it's shared among the steps is unknown.", "That check is of clean faces. Among spectators only two values were checked, water's binding among O on Ru and CO's barrier to burning among O on Rh (with 0.44 of a layer, against the measured 0.5), and the mean absolute error was 0.18 eV (20% of the mean size) in rev-vdW-DF2, 0.33 (37%) in r²SCAN+rVV10, 0.18 (21%) in optB88-vdW and 0.27 (30%) in RPBE. These are too few for a pass.", "A lower arrangement may exist. A fragment that is no step's reactant has seldom had such a start.", "Of 161 random states and tops on covered faces, a search twice as long from another seed found one lower by over 0.1 eV for 29 (18%), by 1.12 eV at most, and only a higher one for 25. It found one for 1 of the 2 that had none.", "In 14 random cases with no spin in the narrower cells, VASP's r²SCAN+rVV10 gave the saddles' heights over their two ends within 0.008 eV of this program's on average (1.0% of their mean size), and 0.04 eV at worst."], "search": "The learned potential PET-MAD relaxed 56 starts, and then 32 changes to the lowest. The starts brought the free molecule down onto the layer or into a hole in it, or took its poses from the clean face, so a lower form may lie behind a barrier. Some were set aside, as it broke up (2 starts). Another learned potential relaxed the lowest again. DFT relaxed 5 of the proposed structures.", "reaction": "Ru(CH2CHCH2)2(cod)(g) → Ru(CH2CHCH2)2(cod)*", "its_energy_eV": {"covered": {"rev-vdW-DF2": -0.81, "r²SCAN+rVV10": -1.08, "optB88-vdW": -1.06, "RPBE": 0.48, "range": "1.56 eV, 182% of their mean size (0.27 eV without RPBE)", "signs": "differ, but only by RPBE's"}, "clean": {"rev-vdW-DF2": -1.47, "r²SCAN+rVV10": -1.88, "optB88-vdW": -1.45, "RPBE": 0.48}}, "rise_from_the_clean_face_eV": {"rev-vdW-DF2": 0.65, "r²SCAN+rVV10": 0.8, "optB88-vdW": 0.39, "RPBE": 0.0, "range": "0.80 eV, 174% of their mean size (0.41 eV without RPBE)", "signs": "too near zero to tell"}, "in_rev-vdW-DF2": {"bonded": "no bond to the slab", "bonded_on_the_clean_face": "C to 2 Ru; H to 1 Ru; C to 1 Ru", "bonds_to_the_slab_Å": "none, and the nearest contact is 2.67 Å", "own_bonds_Å": {"Ru1–C2": 2.27, "Ru1–C5": 2.18, "C2–C5": 1.41, "Ru1–C7": 2.22, "C5–C7": 1.42, "Ru1–C10": 2.21, "Ru1–C13": 2.19, "C10–C13": 1.42, "Ru1–C15": 2.28, "C13–C15": 1.41, "Ru1–C18": 2.21, "Ru1–C20": 2.21, "C18–C20": 1.41, "C20–C22": 1.51, "C22–C25": 1.54, "Ru1–C28": 2.21, "C25–C28": 1.52, "Ru1–C30": 2.2, "C28–C30": 1.41, "C30–C32": 1.51, "C18–C35": 1.52, "C32–C35": 1.54}, "bader_charge_e": -0.05, "bader_charges_e": {"Ru1": 0.76, "C2": -0.11, "C5": -0.07, "C7": -0.13, "C10": -0.14, "C13": -0.09, "C15": -0.12, "C18": -0.12, "C20": -0.1, "C22": 0.06, "C25": 0.05, "C28": -0.11, "C30": -0.09, "C32": 0.06, "C35": 0.05}, "work_function_eV": {"the_layer_alone": 3.21, "with_it": 3.25}, "wavenumbers_cm-1": "28 32 35 41 49 54 127 138 175 183 194 204 218 256 270 275 312 330 336 340 344 375 390 400 405 458 480 510 558 568 582 686 690 751 755 776 780 796 813 824 829 853 856 871 880 886 902 905 918 931 964 969 975 981 984 991 997 997 1002 1064 1084 1143 1166 1175 1193 1201 1205 1208 1220 1220 1236 1282 1284 1309 1317 1352 1357 1385 1390 1424 1430 1441 1449 1453 1460 1461 1469 1484 1489 2869 2885 2922 2935 2940 2949 2960 2962 2968 2976 3015 3017 3019 3022 3023 3032 3034 3036 3064 3095 3113 3118", "to_the_nearest_spectators_Å": ["H4–H(l) 2.08", "H23–H(l) 2.12", "H19–H(l) 2.23"], "structure_Å": "Ru1 0.00 0.00 5.05; C2 1.55 1.65 4.93; H3 1.23 2.44 5.62; H4 1.83 2.00 3.93; C5 2.10 0.45 5.42; H6 2.77 -0.12 4.76; C7 1.59 -0.17 6.59; H8 1.29 0.43 7.45; H9 1.96 -1.16 6.85; C10 0.73 -1.01 3.22; H11 1.68 -0.68 2.80; H12 -0.09 -1.01 2.49; C13 0.74 -1.92 4.31; H14 1.69 -2.20 4.76; C15 -0.45 -2.23 5.00; H16 -1.40 -2.34 4.47; H17 -0.38 -2.80 5.93; C18 -1.90 0.12 3.93; H19 -1.87 -0.61 3.12; C20 -1.16 1.30 3.70; H21 -0.64 1.38 2.74; C22 -1.48 2.63 4.35; H23 -2.34 3.11 3.84; H24 -0.62 3.31 4.18; C25 -1.74 2.51 5.86; H26 -1.47 3.46 6.35; H27 -2.81 2.37 6.06; C28 -0.95 1.38 6.50; H29 -0.19 1.72 7.21; C30 -1.46 0.07 6.70; H31 -1.06 -0.49 7.55; C32 -2.84 -0.35 6.26; H33 -3.60 0.06 6.95; H34 -2.91 -1.45 6.35; C35 -3.15 0.05 4.81; H36 -3.85 -0.69 4.37; H37 -3.69 1.01 4.77; H(l) 2.92 2.04 2.16; H(l) -3.81 2.86 2.33; H(l) -3.85 -0.20 2.19"}, "notes": ["Ru(CH2CHCH2)2(cod)* is bound differently on the clean face (C to 2 Ru; H to 1 Ru; C to 1 Ru), so the two faces' values are of unlike states."], "doubts": ["Some of these results are doubtful; see the notes after them."], "notes_on_the_results": {"doubts": ["On PET-MAD 13 of 112 starts of Ru(CH2CHCH2)2(cod)* on the clean face broke up, so it may split as it lands. Its state is only the lowest that stayed whole."]}, "run_times": ["a search for a fragment's layers with the learned potential PET-MAD (162 atoms): 2,599 s on 16 vCPUs (AMD EPYC).", "anneals by molecular dynamics, and relaxations with a learned potential, and not DFT (124 atoms): 93 s on one shared H100.", "relaxations with a learned potential, and not DFT, 2 runs (124 to 161 atoms): 1 to 2 s each on one shared H100.", "rev-vdW-DF2 relaxation of a slab in our DFT code, 9 runs (124 to 161 atoms): 105 to 1,242 s each on 16 vCPUs (AMD EPYC, Intel Xeon).", "rev-vdW-DF2 single point on a slab in our DFT code, with a search for lower electronic states, 3 runs (124 atoms): 66 to 900 s each on 16 vCPUs (AMD EPYC).", "a search for a fragment's poses with the learned potential PET-MAD (137 atoms): 1,658 s on 16 vCPUs (Intel Xeon).", "a search for a fragment's poses among spectators with the learned potential PET-MAD (161 atoms): 427 s on 16 vCPUs (Intel Xeon).", "r²SCAN+rVV10 single point on a slab in our DFT code, with a search for lower electronic states, 2 runs (124 to 161 atoms): 358 to 743 s each on 16 vCPUs (AMD EPYC).", "optB88-vdW single point on a slab in our DFT code, with a search for lower electronic states, 2 runs (124 to 161 atoms): 111 to 145 s each on 16 vCPUs (AMD EPYC).", "RPBE single point on a slab in our DFT code, with a search for lower electronic states, 2 runs (124 to 161 atoms): 78 to 103 s each on 16 vCPUs (AMD EPYC).", "a run of our DFT code that needed more memory (161 atoms): 660 s on 16 vCPUs (Intel Xeon).", "rev-vdW-DF2 single point on a slab in our DFT code, with a search for lower electronic states (161 atoms): 695 s on 32 vCPUs (AMD EPYC).", "rev-vdW-DF2 force constants of an adsorbate by finite differences in our DFT code, 7 runs (161 atoms): 1,256 to 4,369 s each on 16 vCPUs (AMD EPYC, Intel Xeon)."]}